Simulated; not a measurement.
{"formula": "ZnSiP", "space_group": "Cm", "property": "band gap", "method": {"name": "HSE06, without phonons or spin–orbit coupling, but for the values that name the coupling", "program": "dft", "known_error": "In our tests on 27 semiconductors to which it gave under 1 eV, HSE06 missed the measured gap by 0.2 eV on average."}, "notes": ["HSE06's band edges were sought on its k-mesh, at points where the ground state's bands lie at or near their edges, and where its own levels pointed to a narrower gap. So a place that symmetry doesn't fix is usually taken from those bands, and is only rough.", "The change that spin–orbit coupling makes to the gap is from HSE06 made self-consistent with it.", "Coordinates of k are in the reciprocal axes of the conventional cell."], "structure": {"cell": {"a": 6.799, "b": 3.974, "c": 8.455, "beta": 98.24}, "sites": [["Zn", "2a", 0, 0, 0], ["Zn", "2a", 0.4531, 0, 0.7326], ["Si", "2a", 0.0398, 0, 0.4138], ["Si", "2a", 0.6897, 0, 0.322], ["P", "2a", 0.1095, 0, 0.6837], ["P", "2a", 0.6739, 0, 0.0504]], "relaxed_in": "r²SCAN+rVV10", "starting_structure": "a calculated one from the Alexandria database"}, "values": {"band_gap_eV": 0.17, "gap_type": "indirect", "valence_top_at": "zone-boundary point k = (0, 0, 0.5)", "conduction_bottom_at": "near k = (0.82, 0, −0.29)", "least_direct_gap_eV": 0.66, "least_direct_gap_at": "zone-boundary point k = (0, 0, 0.5)", "band_gap_with_spin_orbit_eV": 0.17, "least_direct_gap_with_spin_orbit_eV": 0.66}, "ground_state": {"method": "r²SCAN+rVV10", "program": "dft", "energy_above_hull_meV_per_atom": 96, "band_gap_eV": 0.0, "magnetic_order": "none"}, "run_times": {"this_property": ["HSE06 single point with band energies, 2 runs (6 atoms, 144 k-points): 15 s (bands at 4 k-points) and 20 s (bands at 5 k-points) on 16 vCPUs (AMD EPYC).", "r²SCAN+SOC single point with band energies (6 atoms, 300 k-points, with a search for the band edges over many further k-points): 7 s on 16 vCPUs (AMD EPYC).", "HSE06+SOC single point with band energies, 2 runs (6 atoms, 144 k-points): 71 s (bands at 2 k-points) and 89 s (bands at 5 k-points) on 16 vCPUs (AMD EPYC).", "r²SCAN single point, 3 runs (6 atoms): from 7 s (100 k-points) to 26 s (845 k-points) on 4 vCPUs (Intel Xeon), summing to 47 s.", "r²SCAN single point with band energies, 2 runs (6 atoms, 400 k-points): 10 s (bands at 574 k-points) and 16 s (bands at 1,771 k-points) on 16 vCPUs (AMD EPYC).", "r²SCAN single point with band energies, 2 runs (6 atoms, 400 k-points): 14 s (bands at 11 k-points) and 15 s (bands at 16 k-points) on 4 vCPUs (Intel Xeon).", "Together these used 66 vCPU-minutes."]}}